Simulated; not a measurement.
{"formula": "RbYNb6Cl18", "space_group": "R3", "property": "electric field gradients and quadrupole couplings", "method": {"name": "r²SCAN+rVV10", "program": "dft", "known_error": "In our tests on 74 crystals, 83 quadrupole couplings of various elements lay typically 10% from the measured ones, and within 25% four times in five, though small ones can be far off."}, "notes": ["The gradients are for atoms at rest. Vzz is the tensor's principal value of largest size. A coupling is the size of eQVzz/h, for the isotope's tabulated quadrupole moment Q (Stone, IAEA, INDC(NDS)-0833, 2021). A site's number counts its element's sites in the structure's order.", "The remaining notes are on the crystal's structure and ground state.", "The gap of a halide in r²SCAN+rVV10 is typically 25 to 35% too narrow, by our tests."], "values": {"sites": {"Rb": {"Vzz_1e21_V_per_m2": 0.45, "asymmetry": 0.0, "isotope": "87Rb", "quadrupole_coupling_size_MHz": 1.45, "highest_NQR_line_MHz": 0.726}, "Y": {"Vzz_1e21_V_per_m2": -0.6, "asymmetry": 0.0}, "Nb1": {"Vzz_1e21_V_per_m2": -5.57, "asymmetry": 0.2, "isotope": "93Nb", "quadrupole_coupling_size_MHz": 43.1, "highest_NQR_line_MHz": 7.16}, "Nb2": {"Vzz_1e21_V_per_m2": -4.91, "asymmetry": 0.26, "isotope": "93Nb", "quadrupole_coupling_size_MHz": 38.0, "highest_NQR_line_MHz": 6.3}, "Cl1": {"Vzz_1e21_V_per_m2": 10.4, "asymmetry": 0.27, "Vzz_axis": "towards a neighbouring Nb", "isotope": "35Cl", "quadrupole_coupling_size_MHz": 20.5, "highest_NQR_line_MHz": 10.4}, "Cl2": {"Vzz_1e21_V_per_m2": -8.56, "asymmetry": 0.57, "Vzz_axis": "at 88° to its shortest bond (to Nb)", "isotope": "35Cl", "quadrupole_coupling_size_MHz": 16.9, "highest_NQR_line_MHz": 8.91}, "Cl3": {"Vzz_1e21_V_per_m2": -8.88, "asymmetry": 0.53, "Vzz_axis": "at 90° to its shortest bond (to Nb)", "isotope": "35Cl", "quadrupole_coupling_size_MHz": 17.5, "highest_NQR_line_MHz": 9.17}, "Cl4": {"Vzz_1e21_V_per_m2": 9.73, "asymmetry": 0.51, "Vzz_axis": "at 13° to its shortest bond (to Nb)", "isotope": "35Cl", "quadrupole_coupling_size_MHz": 19.2, "highest_NQR_line_MHz": 10.0}, "Cl5": {"Vzz_1e21_V_per_m2": -8.71, "asymmetry": 0.59, "Vzz_axis": "at 87° to its shortest bond (to Nb)", "isotope": "35Cl", "quadrupole_coupling_size_MHz": 17.2, "highest_NQR_line_MHz": 9.09}, "Cl6": {"Vzz_1e21_V_per_m2": -7.98, "asymmetry": 0.63, "Vzz_axis": "at 88° to its shortest bond (to Nb)", "isotope": "35Cl", "quadrupole_coupling_size_MHz": 15.8, "highest_NQR_line_MHz": 8.39}}}, "structure": {"cell": {"a": 9.265, "c": 25.445}, "sites": [["Rb", "3a", 0, 0, -0.0012], ["Y", "3a", 0, 0, 0.2749], ["Nb", "9b", 0.0398, 0.1978, 0.823], ["Nb", "9b", 0.1766, 0.7079, 0.3966], ["Cl", "9b", 0.0318, 0.2482, 0.2167], ["Cl", "9b", 0.048, 0.233, 0.6659], ["Cl", "9b", 0.0543, 0.2469, 0.4436], ["Cl", "9b", 0.119, 0.701, 0.0029], ["Cl", "9b", 0.1401, 0.7197, 0.776], ["Cl", "9b", 0.1462, 0.7141, 0.5532]], "relaxed_in": "r²SCAN+rVV10", "starting_structure": "a guess, made by putting other elements into another crystal's structure, and relaxing or resizing it with learned potentials"}, "ground_state": {"method": "r²SCAN+rVV10", "program": "dft", "energy_above_hull_meV_per_atom": 0, "magnetic_order": "none"}, "notes_on_the_results": {"notes": ["By Löwdin's projections, Cl1's p orbital along the axis of Vzz holds 1.72 electrons, and the two across it 1.89 each on average; Cl3's p orbital along the axis of Vzz holds 1.87 electrons, and the two across it 1.71 each on average; Cl4's p orbital along the axis of Vzz holds 1.74 electrons, and the two across it 1.90 each on average. These counts move charge from anions to cations, so they compare only between sites with like neighbours, and to about 0.03 electron. In our tests an imbalance of under 0.2 electron followed the gradient poorly."]}, "run_times": {"this_property": ["r²SCAN+rVV10 single point with electric field gradients (26 atoms, 4×4×4 k-mesh): 35 s on 16 vCPUs (Intel Xeon).", "r²SCAN+rVV10 single point (26 atoms, 4×4×4 k-mesh): 68 s on 16 vCPUs (Intel Xeon).", "Together these used 27 vCPU-minutes."]}}